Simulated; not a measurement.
{"formula": "Ga2O3", "space_group": "C2/m", "property": "point defect", "of": {"defect": "interstitial Mg"}, "method": {"name": "DD-RSH-CAM supercell at one k-point, with the atoms relaxed from where r²SCAN left them after a search in PBEsol, and corrected for its size, with r²SCAN's changes of energy in a larger supercell of 160 atoms", "program": "VASP 6.6.1, with our DFT code for the band gap and the permittivities, and pydefect 0.10.1 for the correction", "known_error": "This sort of defect wasn't checked systematically, but donors' levels deeper than 0.1 eV were 0.4 eV from measured ones on average, and anion vacancies' 0.2 eV; those tests had no larger supercell and no relaxation in the hybrid. This method failed a later check on impurities of many sorts, though it would have passed without the cases in Ge. It missed 6 of 24 measured levels, and we allowed at most a fifth. With each missed one put at a band edge, it was off by 19% of the gap on average, and a guess of mid-gap by 28%. That leaves out 82 more, which it hadn't settled or hadn't been run for. Of the 17 in hosts other than Ge it missed 3, and was off by 14%, against that guess's 25%."}, "notes": ["Charges from +2 to 0 were calculated, in a supercell of 80 atoms whose images lie 9.5 Å apart. There, at one mean-value k-point, away from Γ, VASP relaxed 21 defect structures with PBEsol, and then, with r²SCAN, the best at each charge that the defect held. A relaxation stops, often at its first step in the second functional, once it is predicted to gain under 4 meV more in the first or 8 meV in the second, and that gain is counted. One that runs out of steps may have up to 50 meV left. The size correction (after Kumagai and Oba) uses a static permittivity of 10.0 to 12.4 by axis.", "The remaining notes are on the crystal's structure and ground state.", "The gap in r²SCAN is typically 20 to 30% too narrow, by our tests."], "caution": "Some of these results are doubtful; see the notes after them.", "values": {"host_band_gap_eV": 5.73, "stable_charges": [2, 1, 0], "further_charges_may_be_stable": true, "transition_levels": [{"charges": "+2/+1", "above_valence_band_eV": 5.61, "below_conduction_band_eV": 0.12, "kind": "shallow donor"}, {"charges": "+1/0", "above_valence_band_eV": 5.7, "below_conduction_band_eV": 0.03, "kind": "shallow donor"}]}, "structure": {"cell": {"a": 12.255, "b": 3.039, "c": 5.808, "beta": 103.81}, "sites": [["Ga", "4i", 0.0905, 0, 0.2948], ["Ga", "4i", 0.3413, 0, 0.1855], ["O", "4i", 0.1642, 0, 0.6092], ["O", "4i", 0.1733, 0, 0.0635], ["O", "4i", 0.4963, 0, 0.7562]], "relaxed_in": "r²SCAN", "starting_structure": "a measured one from the Crystallography Open Database"}, "ground_state": {"method": "r²SCAN", "program": "our DFT code", "energy_above_hull_meV_per_atom": 0, "magnetic_order": "none"}, "notes_on_the_results": {"notes": ["VASP then relaxed the perfect cell and two of the defect's structures in DD-RSH-CAM, on the same lattice. The perfect cell's atoms moved by up to 0.05 Å, which gained 0.13 eV, and the defect's structures were given the same moves beforehand. The valence-band top is the perfect cell's highest level, moved by r²SCAN's step from its k-point to the true top. The gap of 5.73 eV is DD-RSH-CAM's by our DFT code on r²SCAN's structure, plus the 0.06 eV by which relaxing widened it at the cell's k-point. DD-RSH-CAM's share of exact exchange falls from 100% at short range to 26% at long range, which is the inverse of the crystal's electronic permittivity, and is half way between at 0.3 Å.", "With r²SCAN, VASP also relaxed the states that are stable or nearly so in a larger supercell, of 160 atoms whose images lie 12.2 Å apart, and corrected them likewise. That changed their energies by +0.14 eV at +2. DD-RSH-CAM wasn't run in that cell, and its energies at those charges are given the same changes.", "As the Fermi level rises through the gap, the defect's charge goes from +2 to +1, then 0. (+2/+1) is shallow: no deeper state of its electron was found, and a hydrogen-like model with a calculated band mass of 0.26 free-electron masses binds it by roughly 0.12 eV. (+1/0) is shallow: no deeper state of its electron was found, and a hydrogen-like model with a calculated band mass of 0.26 free-electron masses binds it by roughly 0.03 eV. No negative state was found to be stable in the gap.", "Counting from the valence-band top, the study from r²SCAN's energies, in HSE06's gap of 4.2 eV, has (+2/+1) shallow, about 0.12 eV from the conduction-band bottom by a hydrogen-like model; (+1/0) shallow, about 0.03 eV from the conduction-band bottom by a hydrogen-like model.", "At a charge of +2, it has 5 O at 1.85 to 2.25 Å, and one Ga atom has moved 2.0 Å away from it.", "In DD-RSH-CAM some of the charge is in a band at a charge of +1, so that state is left out.", "The defect's own relaxation in DD-RSH-CAM gained 0.17 eV at +2.", "No run was made at a negative charge, since the search stops where PBEsol shows no level of the defect's own for more electrons, so such a state isn't ruled out.", "These further numbers aren't settled. A state at a charge of +1 isn't counted, since some of the charge is in a band. If it is counted, then by DD-RSH-CAM's own states, at +2 and +1, (+2/+1) lies 0.22 eV below the conduction-band bottom. The energy of so spread an electron depends on the cell. At its one k-point, the perfect crystal's lowest empty level lies 0.94 eV above the conduction-band bottom, and the electron gains up to 0.50 eV by exchange with itself.", "Only its likeliest places were calculated, so a lower one may have been missed. At a charge of +2 it has pushed one Ga so far that it may have taken that atom's site, and left that atom as the interstitial. The two may then cost less apart. Only the nearest neighbours are listed, so longer bonds may be left out.", "A shallow level's depth isn't the hybrid's own, since the model takes its mass and permittivity from the study in r²SCAN. In our tests on nine oxides of Zn, Cd or main-group metals, DD-RSH-CAM's gap was always wider than the measured one, by 0.7 eV on average. So this gap may be too wide, and levels may lie nearer one edge or both than is given.", "The functionals r²SCAN, HSE06 and DD-RSH-CAM agree that this defect can turn positive (a donor level), and that it is stable at a charge of +2, +1 and 0. A level counts here however deep it is, and needn't dope the crystal. Further charges may be stable in each. Of the levels that can be compared, (+2/+1) differs most: r²SCAN, HSE06 and DD-RSH-CAM make it shallow by the same hydrogen-like model, and differ by 1% of the gap. These results aren't independent: each hybrid starts from r²SCAN's structures and spins and tries no other charge, and r²SCAN takes HSE06's band edges.", "Across a series of dopants between the atoms in this crystal, r²SCAN, HSE06 and DD-RSH-CAM mostly agree on the trend of the levels that all three give as values. Among 9 dopants, 30 pairs of those levels have the same charges and lie at least 5% of the gap apart in some functional, and all three put 28 of these pairs in the same order. That leaves out any level that one of them doesn't settle, on which they may agree less. On whether a dopant can turn positive, negative, both or neither anywhere in the gap, they agree for 9 of the 9 whose stable charges all three give."]}, "run_times": {"this_property": ["Our DFT code, r²SCAN DFPT permittivity and Born charges with their ground state (10 atoms, 96 k-points, further k-points of its own for the field's response): 20 s on 4 vCPUs (AMD EPYC 9R45).", "Our DFT code, RPA@r²SCAN dielectric matrix at one q-point with its ground state (10 atoms, 6 k-points, 943 empty bands, 150 eV screening cutoff): 6 s on 16 vCPUs (AMD EPYC).", "Our DFT code, DD-RSH-CAM single point (10 atoms, 72 k-points): 25 s on 16 vCPUs (AMD EPYC).", "Our DFT code, DD-RSH-CAM's screened stand-in single point with band energies (10 atoms, 72 k-points, bands at 5 k-points): 52 s on 16 vCPUs (AMD EPYC).", "Our DFT code, r²SCAN single point (10 atoms, 96 k-points): 14 s on 4 vCPUs (Intel Xeon).", "Our DFT code, HSE06 single point with band energies (10 atoms, 72 k-points, bands at 5 k-points): 32 s on 16 vCPUs (Intel Xeon).", "Our DFT code, r²SCAN single point with band energies (10 atoms, 200 k-points, bands at 4 k-points): 5 s on 4 vCPUs (Intel Xeon).", "Our DFT code, r²SCAN DFPT Γ-point phonons, permittivity and Born charges with their ground state (10 atoms, 96 k-points, further k-points of its own for the field's response): 20 s on 16 vCPUs (Intel Xeon).", "pydefect, finite-size charge corrections, 16 runs: 2 to 3 s each on 4 vCPUs (AMD EPYC), summing to 33 s.", "Its runs, timed or not, include those on the perfect crystal, and the semilocal search for the defect's structures."]}}